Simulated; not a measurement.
{"step": "CH3CH(CH3)NCHCH* → CH3CH(CH3)N* + C2H2*", "face": "NiSi(111)", "about": "Part of a network of reactions for the thermal atomic layer deposition of NiSi on itself. The slab was cut from the crystal at rev-vdW-DF2's lattice (a = 5.156, b = 3.364, c = 5.600 Å), and is 8.2 Å thick, with its lowest 57% of atoms held and Ni and Si outermost. In rev-vdW-DF2 it had the lowest surface energy, by only 1 to 3%, of 39 endings of 9 low-index faces that aren't polar, each in its smallest cell, at chemical potentials midway between those of the film's equilibria with its two neighbouring solids. In rev-vdW-DF2's tests of this slab with Cl, CO and an adatom, a finer k-mesh than the energies' moved an energy of adsorption by up to 0.01 eV (0.8%), a wider cell (where the site was the same) by 0.009 eV (0.7%), and more held layers by 0.03 eV (2.3%), where the percentages are of those energies' mean size.", "method": "Plane-wave PAW DFT in our DFT code. rev-vdW-DF2 made the structures and vibrations, from starts that learned potentials proposed, and r²SCAN+rVV10, optB88-vdW and RPBE are single points on those structures. optB88-vdW is close kin to rev-vdW-DF2, so their agreement shows little, and RPBE has no dispersion, so it binds large fragments too weakly. A star marks what is adsorbed. Each fragment is alone in its cell on a clean face, where a film that grows is crowded and rough. Energies are electronic, with no zero-point energy unless they say so. The slab is Ni42Si48, with its lowest 51 atoms held, in a cell of 1.16 nm² by 25 Å, with a dipole correction. Its k-mesh is 2×2 shifted for structures and 3×3 shifted for energies, which are extrapolated from a Gaussian smearing of 0.2 eV. Each energy had a search for lower electronic states. rev-vdW-DF2's also tested for a magnet, and the other methods have spin only where it found one. Wavenumbers are with the slab held still, so by the reduced mass the stretch of a bond to one of its atoms is too low, by up to about half where that atom is much the lighter. Reactants and products are each at their lowest found, and apart, from runs that aren't among those timed here. Atoms count as bonded within 1.22 times the sum of their covalent radii plus 0.1 Å, and hollows of different stacking aren't told apart.", "search": "The learned potential PET-MAD began 18 scans and 40 guesses with the bonds half made, and refined the lowest, which it also tried at 24 other places. Another learned potential climbed from 32 copies of the lowest tops. DFT tried 2 of the lowest paths, and a lower one may exist. Moves between sites and conformers are taken to be faster than the step. One calculator jumped between all these structures, which is the likely cause of any warning on its trajectory's energy.", "known_errors": ["Against 15 barriers of small molecules on Ru, Rh, Ir and NiAl, derived from measurements (three are those of functionals that match molecular beams, one of them RPBE), the mean absolute error was 0.41 eV (46% of the mean size) in rev-vdW-DF2, 0.50 (55%) in r²SCAN+rVV10, 0.35 (39%) in optB88-vdW and 0.16 (18%) in RPBE. On average rev-vdW-DF2 put the 7 from the gas 0.56 eV (77%) too low, the 5 splittings on the surface 0.29 eV (31%) too low and the 3 recombinations 0.28 eV (22%) too high. In rev-vdW-DF2, 29 differences between them of over 0.2 eV (0.87 on average) were 58% off, and 86% had the right sign. So rev-vdW-DF2 missed our pass mark (0.2 eV and 25%, with differences under 50% off and 85% right in sign). RPBE met it. Trends between faces are barely tested. No measured case had a halogen, a precursor or a large ligand, or was on Mo or a silicide.", "A random 162 steps were searched again on PET-MAD alone, about three times as hard and from another seed. In rev-vdW-DF2 its top was over 0.1 eV lower (about 14% of a typical barrier) in 24, and that much higher in 11. Only 10 of the lower ones were converged saddles that lead to the products, and those were at most 0.5 eV lower.", "As a test of the program alone, VASP made r²SCAN+rVV10 single points on the same structures for 1099 steps of smaller fragments without spin. Its barriers differed from our DFT code's by a mean 0.004 eV (0.6% of their mean size), and by at most 0.03."], "outcome": "The top is a saddle that was converged on DFT's forces, with a negative curvature along its mode. DFT relaxations from its two sides gave the structures before and after it. Those could stop at 0.05 eV/Å, so either may be a shelf and no true minimum.", "top_above_the_reactants_eV": {"rev-vdW-DF2": 1.34, "r²SCAN+rVV10": 1.41, "optB88-vdW": 1.35, "RPBE": 1.54, "range": "0.20 eV, 14% of their mean size (0.07 eV without RPBE)"}, "reaction_energy_eV": {"rev-vdW-DF2": -0.1, "r²SCAN+rVV10": -0.23, "optB88-vdW": -0.1, "RPBE": -0.02, "range": "0.21 eV, 187% of their mean size (0.13 eV without RPBE)", "signs": "too near zero to tell"}, "rates": {"about": "By transition-state theory, at kT/h over the highest in free energy of the top and the two sides, with no tunnelling, diffusion or count of equivalent paths. Where two fragments meet, a constant is per site, and is to be multiplied by both coverages. The adsorbate's atoms vibrate harmonically on a rigid slab, with imaginary modes and those under 50 cm⁻¹ raised to that, which understates the entropy of what is loosely bound.", "°C": [200, 300, 400], "forward": {"rev-vdW-DF2_zero_point_change_to_the_top_eV": -0.1, "rev-vdW-DF2_prefactor_over_the_top_at_300_°C_per_s": "2.4e+12", "log10_rate_constant_per_s": {"rev-vdW-DF2": [-0.8, 1.5, 3.2], "r²SCAN+rVV10": [-1.6, 0.9, 2.6], "optB88-vdW": [-1.0, 1.4, 3.1], "RPBE": [-2.9, -0.2, 1.7], "range": [2.1, 1.7, 1.5], "range_without_RPBE": [0.8, 0.6, 0.6]}}, "backward": {"rev-vdW-DF2_zero_point_change_to_the_top_eV": -0.03, "rev-vdW-DF2_prefactor_over_the_top_at_300_°C_per_s": "2.8e+12", "log10_rate_constant_per_s": {"rev-vdW-DF2": [-2.6, 0.0, 1.9], "r²SCAN+rVV10": [-4.8, -1.7, 0.4], "optB88-vdW": [-2.8, -0.1, 1.8], "RPBE": [-3.9, -1.0, 1.0], "range": [2.2, 1.7, 1.5], "range_without_RPBE": [2.2, 1.7, 1.5]}}}, "in_rev-vdW-DF2": {"apart": {"CH3CH(CH3)NCHCH*": "C to 2 Si; N to 1 Si", "CH3CH(CH3)N*": "N to 2 Si", "C2H2*": "C to 1 Ni and 1 Si (×2)"}, "along_the_path": {"before": {"eV_against_the_top_on_the_structures_mesh": -0.46, "parting_C3–N5_Å": 1.5, "bonded": "C to 1 Ni and 1 Si; C to 1 Si; N to 2 Si"}, "top": {"eV_against_the_top_on_the_structures_mesh": 0.0, "parting_C3–N5_Å": 2.05, "bonded": "C to 1 Ni and 1 Si; C to 1 Si; N to 2 Si"}, "after": {"eV_against_the_top_on_the_structures_mesh": -0.75, "parting_C3–N5_Å": 2.97, "bonded": "C to 1 Ni and 1 Si (×2); N to 2 Si"}}, "at_the_top": {"bonds_to_the_slab_Å": {"C1–Si(s)": [1.94], "C1–Ni(s)": [2.07], "C3–Si(s)": [1.9], "N5–Si(s)": [1.83, 1.91]}, "own_bonds_Å": {"C1–C3": 1.44, "N5–C6": 1.49, "C6–C8": 1.53, "C6–C12": 1.53}, "bader_charge_e": -2.48, "bader_charges_e": {"C1": -0.79, "C3": -0.59, "N5": -1.55, "C6": 0.32, "C8": 0.02, "C12": 0.02}, "work_function_eV": {"clean": 4.92, "with_it": 4.19}, "d_band_centre_of_the_bonded_atoms_when_clean_eV": -1.9, "largest_move_of_a_slab_atom_Å": 0.8, "wavenumbers_cm-1": "283i 70 81 109 224 239 261 273 295 334 405 431 491 524 609 634 761 824 899 912 928 946 1058 1089 1117 1137 1149 1213 1293 1297 1349 1369 1424 1430 1442 1446 2826 2928 2933 2972 2990 3002 3006 3011 3017", "structure_Å": "C1 0.00 0.00 0.94; H2 -0.62 0.06 1.85; C3 1.42 0.16 1.13; H4 1.83 0.00 2.13; N5 2.09 2.10 1.10; C6 1.92 2.85 2.38; H7 1.93 3.93 2.11; C8 3.11 2.58 3.30; H9 4.06 2.86 2.82; H10 3.16 1.51 3.56; H11 3.02 3.16 4.23; C12 0.59 2.55 3.07; H13 0.56 1.52 3.45; H14 0.47 3.24 3.92; H15 -0.26 2.70 2.38; Si(s) -0.43 -1.41 -0.31; Ni(s) -1.18 0.98 -0.45; Si(s) 2.52 -0.39 -0.32; Si(s) 1.03 2.40 -0.36; Si(s) 3.71 2.32 0.10"}}, "notes_on_the_results": {"doubts": ["The top moves an atom of the slab by 0.8 Å, so it doesn't simply lie on the face as that was cut."]}, "run_times": ["a search for a fragment's poses with the learned potential PET-MAD (105 atoms): 851 s on 16 vCPUs (AMD EPYC).", "a search for a step's saddles with the learned potential PET-MAD (105 atoms): 2,812 s on 16 vCPUs (Intel Xeon).", "rev-vdW-DF2 search for a saddle and its ends in our DFT code, with the learned potential PET-MAD choosing the steps (105 atoms): 1,527 s on 16 vCPUs (Intel Xeon).", "rev-vdW-DF2 relaxation of a slab in our DFT code (90 atoms): 40 s on 16 vCPUs (AMD EPYC).", "rev-vdW-DF2 single point on a slab in our DFT code, with a search for lower electronic states, 3 runs (90 to 105 atoms): 27 to 300 s each on 16 vCPUs (AMD EPYC).", "r²SCAN+rVV10 single point on a slab in our DFT code, with a search for lower electronic states, 2 runs (90 to 105 atoms): 126 to 155 s each on 16 vCPUs (AMD EPYC).", "optB88-vdW single point on a slab in our DFT code, with a search for lower electronic states, 2 runs (90 to 105 atoms): 44 to 54 s each on 16 vCPUs (AMD EPYC).", "RPBE single point on a slab in our DFT code, with a search for lower electronic states, 2 runs (90 to 105 atoms): 29 to 47 s each on 16 vCPUs (AMD EPYC).", "searches for saddles and their ends with a learned potential, and not DFT (105 atoms): 7 s on one shared H100.", "rev-vdW-DF2 force constants of an adsorbate by finite differences in our DFT code, 3 runs (105 atoms): 450 to 2,329 s each on 16 vCPUs (AMD EPYC, Intel Xeon)."]}